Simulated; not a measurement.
{"defect": "one of the stack's own C–C bonds", "passivant": "F", "place": "1.1 Å into the 4H-SiC from interface 1, the Si face, (0001), of 4H-SiC under SiO₂", "stack": "SiO₂ on the polar faces of 4H-SiC (model 4)", "series": ["the passivants of one bond (at C153–C169, one of the stack's own C–C bonds) in a stack of SiO₂ on the polar faces of 4H-SiC (model 4), by the passivant"], "model": "The clean cell has 280 atoms and is 11.1 × 11.1 Å in the plane. It repeats 15 Å of 4H-SiC and 11 Å of amorphous SiO₂, with no vacuum. In the plane the 4H-SiC has r²SCAN's lattice constant (a = 3.078 Å). The film is one small, fully bonded network of about 2.3 g/cm³, which stands in for the glass. Interface 1 has 11 Si–O bonds to the film, with one C adatom on a hollow between three Si (the H3 site) and one C atom on a Si site of the top plane. Interface 2 has six C–Si and three C–O bonds to the film. The cell is one of 48 networks that were annealed by switching bonds under a model of springs, with eight H atoms on chosen sorts of site. The learned potential PET-MAD relaxed the lowest, and r²SCAN chose among eight for a low energy, a clean gap, a small field in the channel and a usual density. The cell was aged until 47 anneals and pushes with PET-MAD proposed nothing that r²SCAN put 0.01 eV lower. r²SCAN then relaxed its atoms and its period. A real interface has many local structures, and this is only one.", "method": "Plane-wave PAW DFT in our DFT code, with waves that fade out about a cutoff of 510 eV and end at 561, the one k-point (¼, ¼, ¼) and 0.01 eV of Gaussian smearing. The meta-GGA r²SCAN and the screened hybrid HSE06 each relaxed all the atoms, at a fixed lattice. The learned potential PET-MAD, which knows no charge, relaxed 44 starts of the bare defect and 46 with the passivant, and proposed their forms. Rough neutral single points, and then the relaxed states' orbitals, suggested which charges could be stable with the Fermi level between about -1.6 and 4.7 eV on HSE06's scale below. No charge past ±4 was tried, nor past ±2 in a cell that differs from the clean one only by an O atom or an added H. r²SCAN relaxed the likeliest forms, and any that were built by rule, with the charge +2, +1, 0, −1 or −2 when bare and +1, 0, −1, −2 or −3 with the passivant. In each charge that the bare defect or the passivated one held, it also relaxed any new form among the lowest two that another learned potential found from those forms and 32 or more distortions. For the bare and the passivated defect that search had two rounds, whose starts and forms are counted together, repeats included. The second had more and other distortions, and handed up to twice as many forms to r²SCAN. HSE06 relaxed the lowest of them, and further starts. Each charge's lowest state was then solved again with a free spin and a search for lower electronic states. A charge counts only if it stays at the defect, and its periodic images are removed by this study's own solution of Komsa and Pasquarello's model for layered dielectrics. The single points are only of the charges that HSE06 holds. So small a cell can't show a shallow level. A layer's band edges are calculated apart, in the same functional on a k-mesh, and lined up by the potential at its inner atoms. They are the bulk material's, and lack a thin layer's confinement, though a monolayer's are those of the lone sheet. A crystal's have r²SCAN's shift from spin–orbit coupling, which nothing else has, and a glass's lie in the tails of its bands. No energy has vibrations or temperature.", "known_errors": "Against 10 measured activation energies of H₂'s reaction with dangling bonds and of the H's loss, with zero-point terms, HSE06 was 0.35 eV off on average (16% of their size). That missed our marks, but beat predicting no change between like cases. The others' mean misses were: HISS 0.36 eV (17%), r²SCAN 0.39 eV (18%). At the Si and Ge of a channel, its barriers counted from H₂ in the gas were on average 0.33 eV too low (21%), and its energies to free an H atom 0.48 eV too high (18%). Some of the measured barriers count from H₂ dissolved in the oxide, which could move that first error by 0.1 eV (6%) either way. Those are all in Si, SiGe, SiC or SiO₂, and no other material's, passivant's or step's energy was checked. r²SCAN's anharmonic X–H stretches were on average 2.6% from 12 measured ones, some of them on free surfaces. That failed our check, as it did no better between like cases than predicting no change. Against 10 measured levels of dangling bonds at Si and SiC under SiO₂, HSE06 was 0.58 eV off on average (28% of the gap). That failed our check, as it did no better between like cases than predicting no change. On Si its +1/0 levels were on average 0.31 eV too low (28%), and its 0/−1 levels 0.13 eV too high (12%). On SiC those of a C adatom over a second-layer C, which may not be the measured centre, were 2.01 eV too high (62%). On the hollow site, which was tried afterwards, its +1/0 level was 0.43 eV too low (13%), and its 0/−1 level 0.92 eV too high (28%). Against 46 measured levels of main-group defects in bulk crystals, placed in the middle of such stacks' channels, HSE06 gave a value for 43, and was 0.13 eV off on average (7% of the gap). That missed our marks, but beat predicting no change between like cases. Against 24 measured levels of transition metals placed likewise, HSE06 was 0.18 eV off on average (13% of the gap). That passed our check. Against 9 measured levels in insulators, which are less surely assigned, HSE06 gave a value for 7, and was 0.54 eV off on average (8% of the insulator's calculated gap), mostly too low. That missed our marks, but beat predicting no change between like cases. Against 36 measured valence offsets at insulators, HSE06 was 0.73 eV off on average (36% of their size), mostly too low. That missed our marks, but beat predicting no change between like cases. HSE06's isotropic hyperfine couplings were a median of 22% from 9 measured ones. That missed our marks, but beat predicting no change between like cases. This stack's HSE06 barrier for holes from 4H-SiC into amorphous SiO₂, at its (0001) face, is 0.30 eV (11%) under the median of 4 laboratories' measurements, which span 1.1 eV. This stack's HSE06 barrier for electrons from the valence edge of 4H-SiC into amorphous SiO₂, at its (0001) face, is 1.05 eV (18%) under one laboratory's measurement. A 4×4 k-mesh moved r²SCAN's formation energies of seven defects by up to 0.03 eV (about 1%) in a stack on Si that is 12 Å wide, and a Si vacancy's by 0.18 eV (about 5%) in one of 11 Å. The search for forms had one round unless the method says two, and it can miss a lower one, above all in a glass. After one round, a harder search put some charge over 0.1 eV lower in r²SCAN in 18 of 70 random defects, by 0.55 eV on average (19% of those formation energies) and up to 1.3. After two, a third round did so in 8 of 50 others, by 0.47 eV on average (23% of those formation energies) and up to 1.0. A state with fewer than two unpaired electrons had our DFT code's light search for lower electronic states, and its standard one lowered none of 180 such states. In 139 defects, VASP's r²SCAN levels on the same structures differed by 0.02 eV on average (0.8% of the first layer's HSE06 gap). In 73 cases drawn at random, a wider search from another seed found a passivated form over 0.1 eV lower in r²SCAN for 21, by up to 3.44 eV (74% of its binding energy). In 69 cases, VASP's r²SCAN binding energy on the same structures differed by 0.03 eV on average (0.5%).", "notes": ["In HSE06's charge +1 the passivant has left the defect's own atoms, and bonds to H183.", "In HSE06's charge 0 the passivant has left the defect's own atoms, and bonds to H183.", "In HSE06's charge −1 the passivant has left the defect's own atoms, and bonds to Si190.", "In HSE06's charge +1 and 0 the named bond is still whole, and another has broken.", "The lone interstitial: In HSE06's charge +1 it brings the new bonds Si88–F281 and C103–F281. In HSE06's charge −1 it brings the new bonds Si81–F281, Si84–F281 and Si88–F281.", "Bare: At a level outside the gap of 4H-SiC, one of the two charges would in time give its carrier to those bands. It stays at the defect here, since this thin cell's gap is wider or its own atoms hold it.", "With the passivant: In HSE06's charge +1 and 0 one of the stack's own H atoms has left its bond (C169–H183), which makes another defect. Its energy and levels include that reaction.", "With the passivant: In charge −1 it lies 0.1 Å into the amorphous SiO₂ from interface 1, the Si face, (0001), of 4H-SiC under SiO₂."], "conventions": "Edges, levels and orbitals count from each functional's own valence edge of 4H-SiC, where that layer comes nearest to the bare defect, though a lone interstitial inside that layer counts from the edge at its own place. A built-in field makes that edge vary with depth, which moves any energy that changes the charge. A binding energy is what it takes to remove the passivant, and a reaction energy is negative where passivation gives energy off. An energy at an edge or at mid-gap has the Fermi level there in 4H-SiC, and each defect in its lowest held charge. Atoms keep their numbers in the clean stack, added ones follow those, and z runs across the layers. Each near atom is at its periodic image nearest the defect, so a bond may cross the cell's edge. An IAO charge is an atom's charge in our DFT code's intrinsic atomic orbitals.", "band_edges_eV": {"HSE06": {"4H-SiC": {"valence": 0.0, "conduction": 3.13}, "amorphous SiO₂": {"valence": -2.52, "conduction": 4.95}}, "HISS": {"4H-SiC": {"valence": 0.0, "conduction": 3.67}, "amorphous SiO₂": {"valence": -2.87, "conduction": 5.67}}, "TASK": {"4H-SiC": {"valence": 0.0, "conduction": 2.96}, "amorphous SiO₂": {"valence": -2.3, "conduction": 6.19}}, "r²SCAN": {"4H-SiC": {"valence": 0.0, "conduction": 2.6}, "amorphous SiO₂": {"valence": -2.1, "conduction": 4.26}}, "G₀W₀ from HSE06, in the bulk crystal, on HSE06's scale, with no like correction to the defect's levels": {"known_error": "G₀W₀'s edges aren't shown to be better than the hybrids'. It has no vertex terms or vibrations, its gap of Si is 1.41 eV, or 26% over the 1.12 measured at room temperature, and a start from r²SCAN made seven crystals' gaps 6 to 15% narrower.", "4H-SiC": {"valence": -0.68, "conduction": 3.01}}}, "binding_energy_eV": {"against a free F atom": {"with both in charge 0": {"HSE06": 1.72, "HISS": 1.72, "r²SCAN": 2.02}, "with both in charge −1": {"HSE06": 5.11, "HISS": 5.05, "r²SCAN": 5.26}, "at the valence edge": {"HSE06": 3.32, "HISS": 3.52, "r²SCAN": 3.2}, "at mid-gap": {"HSE06": 2.32, "HISS": 2.21, "r²SCAN": 2.81}, "at the conduction edge": {"HSE06": 3.89, "HISS": 4.05, "r²SCAN": 4.11}}, "against interstitial F, as found at one place 7.2 Å into the 4H-SiC": {"at the valence edge, where HSE06 gives that the charge +1": {"HSE06": 3.2, "r²SCAN": 3.26}, "at mid-gap, where HSE06 gives that the charge −1": {"HSE06": 2.71, "r²SCAN": 2.84}, "at the conduction edge, where HSE06 gives that the charge −1": {"HSE06": 2.71, "r²SCAN": 2.84}}}, "reaction_energy_at_mid-gap_eV": {"exchanging atoms with F₂ molecules": {"HSE06": -1.54, "HISS": -1.56, "r²SCAN": -1.96}, "from HF, giving off 1/2 H₂": {"HSE06": 1.36, "HISS": 1.48}}, "effect on the gap of 4H-SiC": {"bare, it is neutral across the gap; with the passivant, it has a deep level in the gap": ["HSE06", "HISS", "TASK", "r²SCAN"]}, "lowest_held_charges_as_the_Fermi_level_rises_through_that_gap": {"bare": {"HSE06": ["0"], "HISS": ["0"], "TASK": ["0"], "r²SCAN": ["0"]}, "passivated": {"HSE06": ["+1", "−1"], "HISS": ["+1", "−1"], "TASK": ["+1", "−1"], "r²SCAN": ["+1", "−1"]}}, "charge_transition_levels_eV": {"bare": {"0/−1, which are never the lowest together in HSE06": {"HSE06": 4.35, "HISS": 4.67, "TASK": 3.89, "r²SCAN": 3.75}, "0/−2": {"HSE06": 4.03, "HISS": 4.44, "TASK": 3.61}, "−1/−2, which are never the lowest together in HSE06": {"HSE06": 3.71, "HISS": 4.2, "TASK": 3.32}}, "passivated": {"+1/0, which are never the lowest together in HSE06": {"HSE06": 1.6, "HISS": 1.8, "TASK": 1.27, "r²SCAN": 1.18}, "+1/−1": {"HSE06": 1.28, "HISS": 1.57, "TASK": 0.88, "r²SCAN": 0.85}, "0/−1, which are never the lowest together in HSE06": {"HSE06": 0.96, "HISS": 1.35, "TASK": 0.5, "r²SCAN": 0.51}}}, "agreement_of_the_functionals": {"spread_of_the_binding_energy_at_mid-gap": "0.60 eV, or 26% of HSE06's binding energy", "all_give_the_reaction_with_the_elements_one_sign": true}, "bare_at_mid-gap_in_HSE06": [{"charge": "0", "net_spin_moment_mu_B": 0, "atoms": [{"atom": "C153", "bonds_angstrom": {"C169": 1.638, "Si170": 1.903, "Si138": 1.908, "Si167": 1.927}, "bond_angles_degrees": [103.3, 103.8, 106.8, 111.5, 114.6, 115.9], "iao_charge": -0.8, "iao_charge_in_the_clean_stack": -0.8}, {"atom": "C169", "bonds_angstrom": {"H183": 1.092, "C152": 1.638, "C153": 1.638, "C155": 1.641}, "bond_angles_degrees": [105.1, 105.3, 105.5, 113.0, 113.3, 113.6], "iao_charge": -0.1, "iao_charge_in_the_clean_stack": -0.1}], "distances_across_the_defect_angstrom": {"C153–C169": 1.64}, "largest_move_of_a_host_atom_angstrom": {"within 5 Å": 0.0, "beyond": 0.01}, "included_correction_for_periodic_images_eV": 0.0}], "passivated_in_HSE06": [{"charge": "+1", "net_spin_moment_mu_B": 0, "atoms": [{"atom": "F281", "bonds_angstrom": {"H183": 0.94}, "iao_charge": -0.5}, {"atom": "C153", "bonds_angstrom": {"C169": 1.524, "Si170": 1.945, "Si167": 1.973, "Si138": 1.983}, "bond_angles_degrees": [101.4, 102.6, 103.1, 104.8, 120.6, 121.6], "iao_charge": -0.76, "iao_charge_in_the_clean_stack": -0.8}, {"atom": "C169", "bonds_angstrom": {"C153": 1.524, "C152": 1.526, "C155": 1.526}, "bond_angles_degrees": [118.9, 119.3, 119.5], "iao_charge": 0.28, "iao_charge_in_the_clean_stack": -0.1}, {"atom": "H183", "bonds_angstrom": {"F281": 0.94}, "iao_charge": 0.46, "iao_charge_in_the_clean_stack": 0.19}], "distances_across_the_defect_angstrom": {"C153–C169": 1.52}, "new_bonds_angstrom": {"H183–F281": 0.94}, "broken_bonds_angstrom": {"C169–H183": 3.15}, "largest_move_of_a_host_atom_angstrom": {"within 5 Å": 1.81, "beyond": 0.11}, "localised_orbitals": [{"eV": 2.0, "spin": "both", "filling": 0.0, "share_on_the_near_atoms": 0.8, "largest_shares": {"C169": 0.4}}], "included_correction_for_periodic_images_eV": 0.08}, {"charge": "0", "net_spin_moment_mu_B": 1, "atoms": [{"atom": "F281", "bonds_angstrom": {"H183": 0.934}, "iao_charge": -0.5}, {"atom": "C153", "bonds_angstrom": {"C169": 1.573, "Si170": 1.91, "Si138": 1.933, "Si167": 1.935}, "bond_angles_degrees": [102.7, 103.3, 105.9, 105.9, 118.0, 119.4], "iao_charge": -0.79, "iao_charge_in_the_clean_stack": -0.8}, {"atom": "C169", "bonds_angstrom": {"C153": 1.573, "C152": 1.576, "C155": 1.578}, "bond_angles_degrees": [117.3, 117.8, 118.1], "iao_charge": 0.02, "iao_charge_in_the_clean_stack": -0.1}, {"atom": "H183", "bonds_angstrom": {"F281": 0.934}, "iao_charge": 0.46, "iao_charge_in_the_clean_stack": 0.19}], "distances_across_the_defect_angstrom": {"C153–C169": 1.57}, "new_bonds_angstrom": {"H183–F281": 0.93}, "broken_bonds_angstrom": {"C169–H183": 3.36}, "largest_move_of_a_host_atom_angstrom": {"within 5 Å": 2.13, "beyond": 0.09}, "hirshfeld_spins": {"C169": 0.57}, "hyperfine_couplings_MHz": [{"atom": "C169", "isotope": "C-13", "isotropic": 179.2, "principal_values": [106.4, 106.5, 324.7]}, {"atom": "Si140", "isotope": "Si-29", "isotropic": -75.1, "principal_values": [-86.6, -69.6, -69.1]}, {"atom": "Si137", "isotope": "Si-29", "isotropic": -72.9, "principal_values": [-84.2, -67.6, -67.1]}, {"atom": "F281", "isotope": "F-19", "isotropic": 25.7, "principal_values": [16.2, 16.4, 44.6]}], "localised_orbitals": [{"eV": 1.19, "spin": "up", "filling": 1.0, "share_on_the_near_atoms": 0.8, "largest_shares": {"C169": 0.44}}], "included_correction_for_periodic_images_eV": 0.0}, {"charge": "−1", "net_spin_moment_mu_B": 0, "atoms": [{"atom": "F281", "bonds_angstrom": {"Si190": 1.697}, "iao_charge": -0.62}, {"atom": "C153", "bonds_angstrom": {"C169": 1.641, "Si138": 1.907, "Si170": 1.909, "Si167": 1.929}, "bond_angles_degrees": [103.1, 104.3, 106.8, 111.4, 114.4, 115.8], "iao_charge": -0.8, "iao_charge_in_the_clean_stack": -0.8}, {"atom": "C169", "bonds_angstrom": {"H183": 1.092, "C152": 1.64, "C153": 1.641, "C155": 1.644}, "bond_angles_degrees": [105.2, 105.5, 105.5, 112.9, 113.3, 113.5], "iao_charge": -0.1, "iao_charge_in_the_clean_stack": -0.1}], "distances_across_the_defect_angstrom": {"C153–C169": 1.64}, "new_bonds_angstrom": {"Si190–F281": 1.7}, "largest_move_of_a_host_atom_angstrom": {"within 5 Å": 0.45, "beyond": 0.14}, "included_correction_for_periodic_images_eV": 0.07, "near_atoms_angstrom": {"H183": [0.53, -0.09, 0.37], "C169": [0.55, -0.09, -0.72], "C153": [-0.59, 1.0, -1.18], "C152": [0.17, -1.63, -1.15], "C155": [2.08, 0.34, -1.13], "Si167": [-2.37, 0.62, -0.53], "O225": [-2.36, 0.35, 1.1], "Si170": [-0.3, 2.79, -0.61], "F281": [0.56, -0.6, 2.82], "O241": [-0.43, 2.78, 1.02], "O264": [-1.75, -2.23, 1.01], "Si138": [-0.71, 1.12, -3.08], "Si214": [-2.76, -1.13, 1.69], "Si137": [0.13, -1.79, -3.06], "O246": [1.43, -3.1, 1.1], "C124": [0.56, -0.09, -3.73], "Si140": [2.24, 0.39, -3.05], "O249": [-0.08, 1.56, 3.49], "Si190": [1.14, 0.53, 3.94], "O280": [2.65, 0.38, 3.22], "O229": [0.53, -0.32, 5.2]}}], "higher_forms_with_the_passivant": {"charge +1": {"HSE06": [{"eV_higher": 0.05, "net_spin_moment_mu_B": 0, "new_bonds_angstrom": {"C153–H183": 1.08, "C169–F281": 1.32}, "broken_bonds_angstrom": {"C153–C169": 2.79, "C169–H183": 1.75}}], "r²SCAN": [{"eV_higher": 0.12, "net_spin_moment_mu_B": 0, "new_bonds_angstrom": {"Si140–C169": 1.96, "C152–H183": 1.08, "C153–C155": 1.47, "C155–F281": 1.34, "C169–Si172": 2.02, "C169–Si173": 1.94}, "broken_bonds_angstrom": {"Si140–C155": 2.9, "C152–C169": 3.22, "C153–C169": 2.68, "C155–Si172": 3.1, "C155–Si173": 2.59, "C169–H183": 2.39}}, {"eV_higher": 1.05, "net_spin_moment_mu_B": 0, "new_bonds_angstrom": {"C153–H183": 1.11, "Si167–H183": 1.7, "C169–F281": 1.4}, "broken_bonds_angstrom": {"C153–Si167": 2.7, "C169–H183": 2.04}}, {"eV_higher": 1.11, "net_spin_moment_mu_B": 0, "new_bonds_angstrom": {"C153–H183": 1.11, "C169–F281": 1.41}, "broken_bonds_angstrom": {"C169–H183": 2.05}}, {"eV_higher": 1.76, "net_spin_moment_mu_B": 0, "new_bonds_angstrom": {"C153–F281": 1.52, "C169–F281": 1.72}, "broken_bonds_angstrom": {"C153–C169": 2.87}}]}, "charge 0": {"r²SCAN": [{"eV_higher": 0.23, "net_spin_moment_mu_B": 1, "new_bonds_angstrom": {"C152–H183": 1.1, "C169–F281": 1.37}, "broken_bonds_angstrom": {"C152–C169": 2.69, "C169–H183": 1.59}}, {"eV_higher": 0.83, "net_spin_moment_mu_B": 1, "new_bonds_angstrom": {"C169–F281": 1.4}, "broken_bonds_angstrom": {"C153–C169": 2.98}}]}, "charge −1": {"r²SCAN": [{"eV_higher": 0.17, "net_spin_moment_mu_B": 0, "new_bonds_angstrom": {"Si172–F281": 1.79}}, {"eV_higher": 0.73, "net_spin_moment_mu_B": 0, "new_bonds_angstrom": {"Si172–F281": 1.6, "Si200–O234": 1.78}, "broken_bonds_angstrom": {"Si172–O234": 4.27}}, {"eV_higher": 1.52, "net_spin_moment_mu_B": 0, "new_bonds_angstrom": {"C169–F281": 1.42}, "broken_bonds_angstrom": {"C153–C169": 2.77}}, {"eV_higher": 2.04, "net_spin_moment_mu_B": 0, "new_bonds_angstrom": {"C169–F281": 1.39}, "broken_bonds_angstrom": {"C153–C169": 2.95}}]}}, "charges_tried_and_not_held_with_the_passivant": {"r²SCAN": {"−2": "an electron lay in the stack's own empty states, wholly or in part", "−3": "an electron lay in the stack's own empty states, wholly or in part"}}, "run_times": ["r²SCAN relaxation in our DFT code, 28 runs (280 to 281 atoms): 35 to 601 s each on 16 vCPUs (AMD EPYC, AMD EPYC 9755, Intel Xeon, Intel Xeon 6975P-C, Intel Xeon Platinum 8488C).", "search of the defect's forms with the learned potential PET-MAD, 6 runs (280 to 281 atoms): 296 to 419 s each on 16 vCPUs (AMD EPYC, Intel Xeon).", "r²SCAN single point with a search for lower states in our DFT code, 6 runs (280 to 281 atoms): 129 to 385 s each on 16 vCPUs (AMD EPYC, Intel Xeon).", "r²SCAN rough single points on the proposed forms in our DFT code, 14 runs (280 to 281 atoms): 23 to 224 s each on 16 vCPUs (AMD EPYC, AMD EPYC 9755, Intel Xeon, Intel Xeon 6975P-C, Intel Xeon Platinum 8259CL, Intel Xeon Platinum 8488C).", "relaxations with a learned potential, and not DFT, 16 runs (280 to 281 atoms): 6 to 22 s each on one shared H100.", "HSE06 relaxation in our DFT code, 7 runs (280 to 281 atoms): 210 to 952 s each on 16 vCPUs (AMD EPYC, Intel Xeon).", "HSE06 single point with a search for lower states in our DFT code (280 atoms): 32 s on one H200.", "HSE06 single point with a search for lower states in our DFT code, 6 runs (280 to 281 atoms): 494 to 1,662 s each on 32 vCPUs (AMD EPYC, AMD EPYC 9755, Intel Xeon).", "HISS single point with a search for lower states in our DFT code, 3 runs (280 atoms): 559 to 1,120 s each on 32 vCPUs (AMD EPYC, AMD EPYC 9755, Intel Xeon).", "HISS single point with a search for lower states in our DFT code (280 atoms): 51 s on one H200.", "TASK single point with a search for lower states in our DFT code, 6 runs (280 to 281 atoms): 11 to 19 s each on one H100.", "TASK single point with a search for lower states in our DFT code (280 atoms): 117 s on 16 vCPUs (AMD EPYC).", "r²SCAN relaxation in our DFT code, 24 runs (281 atoms): 10 to 26 s each on one H100.", "r²SCAN single point with a search for lower states in our DFT code, 6 runs (281 atoms): 11 to 15 s each on one H100.", "HSE06 relaxation in our DFT code, 5 runs (281 atoms): 15 to 35 s each on one H100.", "HSE06 single point with a search for lower states in our DFT code, 3 runs (281 atoms): 30 to 33 s each on one H100.", "HISS single point with a search for lower states in our DFT code, 3 runs (281 atoms): 51 to 57 s each on one H100."]}